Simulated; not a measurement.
{"formula": "C5H6AgN3O3", "space_group": "P1", "property": "Bader charges", "method": {"name": "r²SCAN+rVV10, with Bader's analysis of the density", "program": "our DFT code", "known_error": "In our tests on over 100 crystals, our DFT code's and VASP's mean charges of an element differed by 0.01 e in the median, and by about 0.3 e at most, in perchlorates, where our DFT code's match a calculation with all the electrons."}, "notes": ["Sites are numbered by element in the order of the structure's list, and are given only where an element's atoms differ by 0.05 e or more.", "A Bader charge is not an oxidation state: in a salt it's usually smaller, and in an alloy it also counts how the atoms share the space.", "Our own script averages the atoms' charges, and gives any maximum of the density on a bond between two like atoms of a non-metal or metalloid to those atoms.", "The remaining notes are on the crystal's structure and ground state.", "r²SCAN+rVV10 puts Cu's and Ag's filled d levels too high, so such a compound's gap is typically 0.6 to 1.1 eV too narrow, and can close."], "values": {"mean_charges_e": {"Ag": 0.64, "C": 0.29, "O": -0.57, "N": -0.55, "H": 0.21}, "charges_of_unlike_sites_e": {"C1": 0.53, "C2": 0.41, "C3": 0.55, "C4": -0.03, "C5": 0.53, "C6": -0.01, "C7": 0.41, "C8": -0.03, "C9": 0.52, "C10": -0.02, "C11": 0.53, "C12": 0.55, "C13": 0.53, "C14": 0.4, "C15": -0.02, "C16": -0.02, "C17": 0.39, "C18": -0.02, "C19": 0.54, "C20": -0.01, "O1": -0.57, "O2": -0.55, "O3": -0.58, "O4": -0.56, "O5": -0.58, "O6": -0.59, "O7": -0.58, "O8": -0.6, "O9": -0.54, "O10": -0.56, "O11": -0.6, "O12": -0.57, "N1": -1.21, "N2": -1.32, "N3": 0.88, "N4": -1.21, "N5": 0.88, "N6": -1.31, "N7": -1.31, "N8": 0.87, "N9": -1.21, "N10": -1.2, "N11": 0.88, "N12": -1.31, "H1": 0.45, "H2": 0.09, "H3": 0.47, "H4": 0.09, "H5": 0.08, "H6": 0.09, "H7": 0.1, "H8": 0.45, "H9": 0.1, "H10": 0.46, "H11": 0.1, "H12": 0.1, "H13": 0.1, "H14": 0.09, "H15": 0.1, "H16": 0.45, "H17": 0.46, "H18": 0.11, "H19": 0.07, "H20": 0.47, "H21": 0.45, "H22": 0.07, "H23": 0.1, "H24": 0.11}, "mean_basin_volumes_Å3": {"Ag": 21.1, "C": 9.8, "O": 15.5, "N": 10.4, "H": 5.0}}, "structure": {"cell": {"a": 7.234, "b": 10.241, "c": 10.851, "alpha": 69.73, "beta": 72.23, "gamma": 90.59}, "sites": [["Ag", "1a", -0.0131, 0.0073, 0.0143], ["Ag", "1a", 0.0942, 0.4891, 0.9507], ["Ag", "1a", 0.3888, 0.514, 0.4822], ["Ag", "1a", 0.5578, 0.4804, 0.9228], ["C", "1a", 0.0045, 0.7045, 0.693], ["C", "1a", 0.1315, 0.3622, 0.3688], ["C", "1a", 0.1318, 0.4333, 0.2335], ["C", "1a", 0.1657, 0.2218, 0.4053], ["C", "1a", 0.1821, 0.2355, 0.1773], ["C", "1a", 0.1908, 0.1586, 0.3084], ["C", "1a", 0.3739, 0.8973, 0.8454], ["C", "1a", 0.3922, 0.9536, 0.7044], ["C", "1a", 0.409, 0.7589, 0.8994], ["C", "1a", 0.4467, 0.8709, 0.6251], ["C", "1a", 0.4847, 0.735, 0.6859], ["C", "1a", 0.6481, 0.4255, 0.1921], ["C", "1a", 0.6559, 0.2227, 0.1439], ["C", "1a", 0.6734, 0.3565, 0.3204], ["C", "1a", 0.68, 0.1463, 0.2701], ["C", "1a", 0.688, 0.2132, 0.3599], ["C", "1a", 0.8547, 0.8838, 0.8252], ["C", "1a", 0.886, 0.924, 0.6832], ["C", "1a", 0.9048, 0.7541, 0.8935], ["C", "1a", 0.9604, 0.8327, 0.6171], ["O", "1a", 0.0492, 0.2619, 0.9075], ["O", "1a", 0.1871, 0.2291, 0.7138], ["O", "1a", 0.2449, 0.4309, 0.7299], ["O", "1a", 0.4505, 0.7675, 0.3777], ["O", "1a", 0.3995, 0.6954, 0.223], ["O", "1a", 0.4835, 0.9174, 0.1711], ["O", "1a", 0.5249, 0.2556, 0.8671], ["O", "1a", 0.7059, 0.2262, 0.6801], ["O", "1a", 0.7375, 0.427, 0.7031], ["O", "1a", 0.9183, 0.6917, 0.4063], ["O", "1a", 0.88, 0.7215, 0.2079], ["O", "1a", 0.9723, 0.9012, 0.2488], ["N", "1a", 0.0993, 0.4308, 0.4628], ["N", "1a", 0.1546, 0.371, 0.1408], ["N", "1a", 0.1609, 0.3058, 0.7825], ["N", "1a", 0.3209, 0.9749, 0.9317], ["N", "1a", 0.4442, 0.7932, 0.2571], ["N", "1a", 0.4651, 0.6803, 0.8212], ["N", "1a", 0.6397, 0.3603, 0.1059], ["N", "1a", 0.6561, 0.3038, 0.7498], ["N", "1a", 0.6797, 0.4326, 0.4048], ["N", "1a", 0.7803, 0.9704, 0.8998], ["N", "1a", 0.9236, 0.7709, 0.2882], ["N", "1a", 0.9785, 0.6667, 0.8292], ["H", "1a", 0.0221, 0.3664, 0.5613], ["H", "1a", 0.0626, 0.6302, 0.6451], ["H", "1a", 0.034, 0.5194, 0.4355], ["H", "1a", 0.1084, 0.5428, 0.2004], ["H", "1a", 0.1714, 0.1649, 0.5087], ["H", "1a", 0.1989, 0.1895, 0.099], ["H", "1a", 0.2181, 0.0502, 0.3322], ["H", "1a", 0.3534, 0.933, 0.0215], ["H", "1a", 0.3649, 0.0608, 0.6596], ["H", "1a", 0.383, 0.0773, 0.8834], ["H", "1a", 0.3961, 0.7116, 1.0085], ["H", "1a", 0.4602, 0.9097, 0.516], ["H", "1a", 0.5331, 0.6686, 0.6262], ["H", "1a", 0.63, 0.536, 0.1604], ["H", "1a", 0.6454, 0.1736, 0.0722], ["H", "1a", 0.7221, 0.3776, 0.4873], ["H", "1a", 0.6665, 0.9217, 0.9897], ["H", "1a", 0.6923, 0.0354, 0.2961], ["H", "1a", 0.7072, 0.1564, 0.4592], ["H", "1a", 0.7619, 0.5289, 0.3496], ["H", "1a", 0.7408, 0.0587, 0.8396], ["H", "1a", 0.8481, 0.0243, 0.6273], ["H", "1a", 0.8876, 0.7217, 1.0031], ["H", "1a", 0.9805, 0.8575, 0.508]], "relaxed_in": "r²SCAN+rVV10", "starting_structure": "a measured one from the Crystallography Open Database"}, "ground_state": {"method": "r²SCAN+rVV10", "program": "our DFT code", "energy_above_hull_meV_per_atom": 424, "magnetic_order": "none"}, "notes_on_the_results": {"notes": ["The remaining notes are on the crystal's structure and ground state.", "Its volume ends 6% smaller than in the measured structure from which it began. The calculation leaves out thermal and zero-point expansion."]}, "run_times": {"this_property": ["Our DFT code, r²SCAN+rVV10 single point with Bader charges (72 atoms, 60 k-points): 83 s on 16 vCPUs (AMD EPYC)."]}}